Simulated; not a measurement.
{"formula": "Ti2RhIrAs2", "space_group": "Pm", "property": "point defect", "of": {"defect": "Se on As's site", "site": ["As", "1a", 0.3745, 0, 0.1239]}, "method": {"name": "HSE06 supercell at one k-point, with the atoms held where r²SCAN left them after a search in PBEsol, and corrected for its size", "program": "VASP 6.6.1, with our DFT code for the band gap and the permittivities, and pydefect 0.10.1 for the correction"}, "notes": ["Only the nearest neighbours are listed, so longer bonds may be left out.", "The remaining notes are on the crystal's structure and ground state.", "The gap in r²SCAN is typically 20 to 30% too narrow, by our tests."], "caution": "Some of these results are doubtful; see the notes after them.", "structure": {"cell": {"a": 7.2, "b": 4.158, "c": 13.784, "beta": 100.03}, "sites": [["Ti", "1a", 0, 0, 0], ["Ti", "1a", 0.2481, 0, 0.7498], ["Ti", "1a", 0.4985, 0, 0.5006], ["Ti", "1a", 0.7496, 0, 0.2486], ["Ti", "1b", 0.0017, 0.5, 0.5008], ["Ti", "1b", 0.2491, 0.5, 0.2484], ["Ti", "1b", 0.4999, 0.5, 0.0008], ["Ti", "1b", 0.7517, 0.5, 0.751], ["Rh", "1a", 0.187, 0, 0.5628], ["Rh", "1a", 0.6875, 0, 0.0615], ["Rh", "1a", 0.9373, 0, 0.8132], ["Rh", "1b", 0.1865, 0.5, 0.0616], ["Ir", "1a", 0.4375, 0, 0.3124], ["Ir", "1b", 0.4377, 0.5, 0.813], ["Ir", "1b", 0.688, 0.5, 0.5627], ["Ir", "1b", 0.9373, 0.5, 0.3127], ["As", "1a", 0.1251, 0, 0.3755], ["As", "1a", 0.3745, 0, 0.1239], ["As", "1a", 0.6256, 0, 0.8752], ["As", "1a", 0.8759, 0, 0.6259], ["As", "1b", 0.1239, 0.5, 0.875], ["As", "1b", 0.374, 0.5, 0.625], ["As", "1b", 0.6247, 0.5, 0.375], ["As", "1b", 0.8744, 0.5, 0.1241]], "relaxed_in": "r²SCAN", "starting_structure": "a calculated one from the Open Quantum Materials Database"}, "values": {"host_band_gap_eV": 1.73, "stable_charges": [1, 0], "further_charges_may_be_stable": true, "transition_levels": [{"charges": "+1/0", "above_valence_band_eV": null, "below_conduction_band_eV": null}]}, "ground_state": {"method": "r²SCAN", "program": "our DFT code", "energy_above_hull_meV_per_atom": 0, "magnetic_order": "none"}, "notes_on_the_results": {"notes": ["Charges from +1 to −1 were calculated, in a supercell of 96 atoms whose images lie 11.0 Å apart. There, at one mean-value k-point, away from Γ, VASP relaxed ten defect structures with PBEsol, and then, with r²SCAN, the best at each charge that the defect held. A relaxation stops, often at its first step in the second functional, once it is predicted to gain under 4 meV more in the first or 8 meV in the second, and that gain is counted. One that runs out of steps may have up to 50 meV left. The size correction (after Kumagai and Oba) uses a static permittivity of 24. Of three sites it is on the one that is lowest at a charge of +1, by 0.00 and 0.22 eV in PBEsol. Its other charges were started only there, and on another site its levels may differ. Of the eight sites that As has, only three were calculated.", "VASP then ran HSE06 on two of the defect's structures and on the perfect cell, with the atoms held. Those are the states that were stable in r²SCAN or might become so, and the hybrid hasn't tested any other charge. The valence-band top is the perfect cell's highest level, moved by r²SCAN's step from its k-point to the true top, and the gap of 1.7 eV is HSE06's by our DFT code. These values leave out spin–orbit coupling, which narrows the ground state's gap by 0.10 eV.", "A carrier is widely spread in the hybrid. In so small a cell its exchange with itself and the size correction then make its level too deep, so that isn't settled.", "As the Fermi level rises through the gap, the defect's charge goes from +1 to 0. (+1/0) isn't settled, and came out 1.68 eV above the valence-band top and 0.05 eV below the conduction-band bottom. No negative state was found to be stable in the gap.", "Counting from the valence-band top, the study from r²SCAN's energies, in the same gap, has (+1/0) shallow, about 0.015 eV from the conduction-band bottom by a hydrogen-like model.", "At a charge of +1, it has 3 Rh at 2.55 Å, 1 Ir at 2.57 Å and 6 Ti at 2.96 Å, where As had 3 Rh at 2.55 Å, 1 Ir at 2.56 Å and 6 Ti at 2.93 Å. At a charge of 0, with one unpaired electron and 46% of the atoms' spin on five Ti, it has 3 Rh at 2.55 Å, 1 Ir at 2.58 Å and 6 Ti at 2.96 Å, where As had 3 Rh at 2.55 Å, 1 Ir at 2.56 Å and 6 Ti at 2.93 Å.", "At a charge of 0 a carrier has a wide orbital, which in so small a cell gains up to 0.08 eV too much by exchange with itself, so it may be bound that much less.", "At a charge of −1 the extra electrons spread widely from each of the search's usual starting structures that settled in PBEsol, whose conduction band lies too low. So three distorted starting structures were relaxed again at a k-point where that band lies 0.06 eV higher. None gave a settled structure with those electrons localised in the gap. A DX centre isn't ruled out."], "on_the_method": {"known_error": "Twenty donors' levels were 0.13 eV from measured ones on average, but the eight deeper than 0.1 eV were 0.3 off and the worst 1.2."}}, "run_times": {"this_property": ["Our DFT code, r²SCAN single point (24 atoms, 30 k-points): 29 s on 4 vCPUs (AMD EPYC).", "Our DFT code, HSE06 single point with band energies (24 atoms, 40 k-points, bands at 4 k-points): 4.5 min on 32 vCPUs (AMD EPYC).", "Our DFT code, r²SCAN single point with band energies (24 atoms, 48 k-points, bands at 4 k-points): 16 s on 16 vCPUs (AMD EPYC).", "Our DFT code, r²SCAN DFPT Γ-point phonons, permittivity and Born charges with their ground state (24 atoms, 70 k-points, further k-points of its own for the field's response): 5.5 min on 16 vCPUs (AMD EPYC).", "pydefect, finite-size charge corrections, 10 runs: 2 to 4 s each on 4 vCPUs, summing to 27 s.", "Its runs, timed or not, include those on the perfect crystal, and the semilocal search for the defect's structures."]}}